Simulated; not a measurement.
{"formula": "TmMgGa", "space_group": "P-62m", "property": "plasma frequency and Fermi velocity", "method": {"name": "r²SCAN", "program": "Our DFT code and BoltzTraP2 26.3.1", "known_error": "In our tests on 28 metals, its plasma frequencies missed the measured ones by 13% in the median and were mostly too high, most of all in the magnets Fe and FeSn, at 1.7 and 2.6 times the measured."}, "notes": ["BoltzTraP2 interpolated the bands from 1540 irreducible k-points. The sums over the Fermi surface are at 300 K, without spin–orbit coupling. The plasma frequency is Drude's, unscreened. All electrons are taken to have one mean free path λ, which isn't calculated. Correlations that make electrons heavier are left out.", "The remaining notes are on the crystal's structure and ground state.", "Tm is calculated as trivalent, with its 4f electrons held in the core, so their moment and levels are left out. Its PAW file is pslibrary's, regenerated with an added f projector that was set by agreement with VASP."], "values": {"plasma_frequency_eV": 1.83, "rms_fermi_velocity_1e5_m_per_s": 5.15, "resistivity_times_mean_free_path_1e-16_ohm_m2": 78.3, "lowest_plasma_frequency_eV": 1.5, "highest_plasma_frequency_eV": 2.36, "resistivity_times_mean_free_path_along_best_axis_1e-16_ohm_m2": 49.3, "resistivity_times_mean_free_path_along_worst_axis_1e-16_ohm_m2": 111}, "structure": {"cell": {"a": 7.16, "c": 4.376}, "sites": [["Tm", "3f", 0.4279, 0, 0], ["Mg", "3g", 0.7565, 0, 0.5], ["Ga", "1a", 0, 0, 0], ["Ga", "2d", "1/3", "2/3", 0.5]], "relaxed_in": "r²SCAN", "starting_structure": "a measured one from the Crystallography Open Database"}, "ground_state": {"method": "r²SCAN", "program": "our DFT code", "energy_above_hull_meV_per_atom": 0, "magnetic_order_without_4f_moments": "none"}, "notes_on_the_results": {"notes": ["The plasma frequency is 1.50 eV in the ab plane and 2.36 along c, with a root mean square of 1.83. On their own k-mesh, these sums have 0.10 states per eV and atom at the Fermi level.", "The resistivity times λ is 111 × 10⁻¹⁶ Ω m² in the ab plane and 49.3 along c, with a harmonic mean of 78.3."]}, "run_times": {"this_property": ["Our DFT code, r²SCAN single point with band energies, 2 runs (9 atoms, 324 k-points): 28 s (bands at 48 k-points) and 38 s (bands at 96 k-points) on 4 vCPUs (AMD EPYC).", "Our DFT code, r²SCAN single point with band energies, 7 runs (9 atoms, 324 k-points): from 13 s (bands at 231 k-points) to 44 s (bands at 1,540 k-points) on 16 vCPUs (AMD EPYC), summing to 2.5 min.", "BoltzTraP2, band interpolation and Boltzmann transport, 5 runs (9 atoms, 6 bands): from 4 s (48 irreducible k-points) to 28 s (1,540 irreducible k-points) on 4 vCPUs (AMD EPYC), summing to 49 s.", "Together these used 47 vCPU-minutes."]}}